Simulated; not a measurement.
{"formula": "Ca2P2O7", "space_group": "P2_1/c", "property": "electric field gradients and quadrupole couplings", "method": {"name": "r²SCAN", "program": "dft", "known_error": "In our tests on 74 crystals, 83 quadrupole couplings of various elements lay typically 10% from the measured ones, and within 25% four times in five, though small ones can be far off."}, "notes": ["The gradients are for atoms at rest. Vzz is the tensor's principal value of largest size. A coupling is the size of eQVzz/h, for the isotope's tabulated quadrupole moment Q (Stone, IAEA, INDC(NDS)-0833, 2021). A site's number counts its element's sites in the structure's order.", "The remaining notes are on the crystal's structure and ground state.", "A real form can lie above another if it is made at high pressure or temperature. DFT can also misrank two forms, as r²SCAN puts rutile above anatase, and hcp Co above bcc.", "The gap in r²SCAN is typically 20 to 30% too narrow, by our tests."], "caution": "The crystal's structure or ground state is in some doubt; see the notes after the results.", "structure": {"cell": {"a": 5.332, "b": 8.487, "c": 13.751, "beta": 112.95}, "sites": [["Ca", "4e", 0.0204, 0.1859, 0.2643], ["Ca", "4e", 0.3514, 0.1123, 0.5904], ["P", "4e", 0.2996, 0.7353, 0.027], ["P", "4e", 0.4062, 0.5119, 0.6807], ["O", "4e", 0.0746, 0.6579, 0.0522], ["O", "4e", 0.2471, 0.7411, 0.911], ["O", "4e", 0.2503, 0.5994, 0.7358], ["O", "4e", 0.2874, 0.0313, 0.7571], ["O", "4e", 0.3104, 0.1567, 0.163], ["O", "4e", 0.3336, 0.5855, 0.5653], ["O", "4e", 0.432, 0.1456, 0.4153]], "relaxed_in": "r²SCAN", "starting_structure": "a calculated one from the Materials Project"}, "values": {"sites": {"Ca1": {"Vzz_1e21_V_per_m2": -2.06, "asymmetry": 0.61, "isotope": "43Ca", "quadrupole_coupling_size_MHz": 2.04, "highest_NQR_line_MHz": 0.419}, "Ca2": {"Vzz_1e21_V_per_m2": 2.07, "asymmetry": 0.38, "isotope": "43Ca", "quadrupole_coupling_size_MHz": 2.04, "highest_NQR_line_MHz": 0.432}, "P1": {"Vzz_1e21_V_per_m2": 4.68, "asymmetry": 0.49}, "P2": {"Vzz_1e21_V_per_m2": 5.28, "asymmetry": 0.16}, "O1": {"Vzz_1e21_V_per_m2": 7.8, "asymmetry": 0.1, "Vzz_axis": "towards a neighbouring P", "isotope": "17O", "quadrupole_coupling_size_MHz": 4.83, "highest_NQR_line_MHz": 1.44}, "O2": {"Vzz_1e21_V_per_m2": 7.89, "asymmetry": 0.04, "Vzz_axis": "towards a neighbouring P", "isotope": "17O", "quadrupole_coupling_size_MHz": 4.89, "highest_NQR_line_MHz": 1.47}, "O3": {"Vzz_1e21_V_per_m2": 7.51, "asymmetry": 0.23, "Vzz_axis": "towards a neighbouring P", "isotope": "17O", "quadrupole_coupling_size_MHz": 4.65, "highest_NQR_line_MHz": 1.38}, "O4": {"Vzz_1e21_V_per_m2": 7.91, "asymmetry": 0.04, "Vzz_axis": "towards a neighbouring P", "isotope": "17O", "quadrupole_coupling_size_MHz": 4.89, "highest_NQR_line_MHz": 1.47}, "O5": {"Vzz_1e21_V_per_m2": 8.09, "asymmetry": 0.21, "Vzz_axis": "towards a neighbouring P", "isotope": "17O", "quadrupole_coupling_size_MHz": 5.01, "highest_NQR_line_MHz": 1.49}, "O6": {"Vzz_1e21_V_per_m2": 12.8, "asymmetry": 0.48, "Vzz_axis": "at 24° to its shortest bond (to P)", "isotope": "17O", "quadrupole_coupling_size_MHz": 7.91, "highest_NQR_line_MHz": 2.28}, "O7": {"Vzz_1e21_V_per_m2": 7.74, "asymmetry": 0.26, "Vzz_axis": "towards a neighbouring P", "isotope": "17O", "quadrupole_coupling_size_MHz": 4.79, "highest_NQR_line_MHz": 1.42}}}, "ground_state": {"method": "r²SCAN", "program": "dft", "energy_above_hull_meV_per_atom": 6, "magnetic_order": "none"}, "notes_on_the_results": {"notes": ["By Löwdin's projections, O4's p orbital along the axis of Vzz holds 1.56 electrons, and the two across it 1.77 each on average; O5's p orbital along the axis of Vzz holds 1.56 electrons, and the two across it 1.77 each on average; O6's p orbital along the axis of Vzz holds 1.48 electrons, and the two across it 1.80 each on average. These counts move charge from anions to cations, so they compare only between sites with like neighbours, and to about 0.03 electron. In our tests such counts followed large changes of a gradient, but not always those of about 10%.", "The remaining notes are on the crystal's structure and ground state.", "The crystal lies 6 meV per atom above another structure of this formula, in space group P4_1."]}, "run_times": {"this_property": ["r²SCAN single point with electric field gradients (44 atoms, 72 k-points): 18 s on 16 vCPUs (AMD EPYC).", "r²SCAN single point (44 atoms, 72 k-points): 30 s on 16 vCPUs (AMD EPYC).", "Together these used 13 vCPU-minutes."]}}